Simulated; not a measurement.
{"formula": "Ir2HfAl", "space_group": "I4/mmm", "property": "orbital make-up of the electronic states", "method": {"name": "r²SCAN, with Löwdin's projections of the states", "program": "our DFT code", "known_error": "In our tests on 61 crystals, our DFT code and VASP agreed within 0.05 eV on a centre and 1 point on a share nine times in ten, but another choice of orbitals often changes a share by 10 to 60% of itself, and typically moves a centre by 0.1 eV, or by 0.3 for an early metal's d and 0.7 for a metal's p."}, "notes": ["Our DFT code projects the states on free atoms' orbitals, made orthogonal by Löwdin's method, and our own script averages over energy, so counts and shares are approximate.", "A shell's centre is the mean energy of the middle 80% of its filled states, over all its element's atoms, and its marks are the means around their 10% and 90% points. Its count includes its share of the bonds, so a formally empty shell has one too.", "Energies are from the Fermi level, and states are counted down to −12 eV, or −17 for Hf 5d and Al 3p. A shell may have gaps between its marks, so its centre is a mean and needn't be a level. Weight in a distant band can pull a mark far out, and the centre too.", "Densities of states are of both spins, and are converged to about 5%, except beside narrow peaks and in dips. Those at the Fermi level are averaged over about 0.1 eV, so beside a steep edge they take in its tail.", "The rest of the states lies in shells that aren't named, such as most elements' outer s, or in no orbital, as between the atoms. Most metals' empty p shells aren't projected on, so their neighbours' counts and shares take in part of that weight.", "These states are calculated without spin–orbit coupling, which would split Hf 5d and Ir 5d."], "structure": {"cell": {"a": 4.226, "c": 6.963}, "sites": [["Ir", "4d", 0, 0.5, 0.25], ["Hf", "2a", 0, 0, 0], ["Al", "2b", 0, 0, 0.5]], "relaxed_in": "r²SCAN", "starting_structure": "a calculated one from the Open Quantum Materials Database"}, "values": {"filled_shells": {"Ir 5d": {"electrons_per_atom": 8.0, "centre_eV": -3.42, "lower_mark_eV": -5.5, "upper_mark_eV": -1.6}, "Hf 5d": {"electrons_per_atom": 3.0, "centre_eV": -3.84, "lower_mark_eV": -6.6, "upper_mark_eV": -1.2}, "Al 3p": {"electrons_per_atom": 2.3, "centre_eV": -4.36, "lower_mark_eV": -7.1, "upper_mark_eV": -1.2}}, "states_at_the_fermi_level_per_eV_per_atom": 0.18, "mean_states_per_eV_per_atom_in_ranges_from_the_fermi_level": {"−1.5 to 0 eV": 0.36, "−0.3 to 0 eV": 0.19, "0 to 0.3 eV": 0.18, "0 to 1.5 eV": 0.46}, "shares_at_the_fermi_level_percent": {"Ir 5d": 46, "Hf 5d": 24, "Al 3p": 17, "the rest": 14}, "states_at_the_fermi_level_per_eV_per_atom_of_its_element": {"Ir 5d": 0.17, "Hf 5d": 0.17, "Al 3p": 0.12}}, "ground_state": {"method": "r²SCAN", "program": "our DFT code", "energy_above_hull_meV_per_atom": 0, "magnetic_order": "none"}, "notes_on_the_results": {"notes": ["Within 1.5 eV of the Fermi level the density of states, per eV and atom and averaged over about 0.1 eV, is highest (1.39) at +1.30 eV. Within 1.5 eV of the Fermi level it is lowest (0.18) at the Fermi level."]}, "run_times": {"this_property": ["Our DFT code, r²SCAN single point with density of states (4 atoms, 10×10×10 k-mesh, 19×19×19 k-mesh for the density of states): 30 s on 4 vCPUs (AMD EPYC)."]}}